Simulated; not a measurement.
{"formula": "YbP", "space_group": "Fm-3m", "property": "altermagnetism and spin splitting", "method": {"name": "r²SCAN", "program": "dft", "known_error": "Its classing of a given order agreed with a second analysis for all 137 antiferromagnets in our tests, so it is as sure as the calculated order and structure."}, "notes": ["The values leave out spin–orbit coupling.", "The remaining notes are on the crystal's structure and ground state.", "r²SCAN binds trivalent Yb too weakly, by about 0.6 eV for each Yb atom beyond its usual error, and divalent YbCl₂ by 0.4, in our tests against measurement. It also puts Yb's filled 4f levels too high, which narrows the gap of a compound of divalent Yb or closes it.", "r²SCAN can give a metal moments that are too large, or that the real one lacks, and can choose the wrong order."], "caution": "The crystal's structure or ground state is in some doubt; see the notes after the results.", "values": {"is_altermagnet": false}, "structure": {"cell": {"a": 5.606}, "sites": [["Yb", "4a", 0, 0, 0], ["P", "4b", 0.5, 0.5, 0.5]], "relaxed_in": "r²SCAN", "starting_structure": "a calculated one from the Materials Project"}, "ground_state": {"method": "r²SCAN", "program": "dft", "energy_above_hull_meV_per_atom": 0, "magnetic_order": "antiferromagnetic"}, "notes_on_the_results": {"notes": ["In the calculated order, spins are opposed in 2/3 of the Yb–Yb pairs at 3.96 Å and in none at 5.61 Å. The real crystal's pattern can be another.", "It isn't an altermagnet, since a translation takes one spin's atoms to the other's, which makes the two spins' bands the same at every k-point. None of the orders that were searched is one.", "The remaining notes are on the crystal's structure and ground state.", "Learned potentials relaxed some other structures of this formula and put them higher, and DFT didn't calculate them, so one may still be lower.", "Spin–orbit coupling takes the ground state's density of states at the Fermi level from 2.27 to 3.13 per eV per atom. So large a change may come from a sharp peak, and is then unreliable.", "Spin–orbit coupling takes the ground state's largest spin moment from 0.53 to 0.34 μB."]}}